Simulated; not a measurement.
{"formula": "Y2SnTe4", "space_group": "C2/m", "property": "surface energy and band edges", "of": {"face": "(2 0 -1)", "termination": "Te, with Y at 0.30 Å beneath it as cut"}, "method": {"name": "r²SCAN+rVV10 on a slab, with HSE06 for the band edges that are marked so", "program": "dft", "known_error": "In our tests on ten faces, ionisation energies were on average 0.4 eV off in HSE06 and 0.8 in r²SCAN, and up to 1.1 and 1.7 too low (MgO), and seven faces' affinities 0.3 and 0.4 eV off on average, and up to 0.9 and 1.2; the surface energy is untested."}, "notes": ["The cut breaks 5.4 Y–Te (3.07 Å) bonds per nm², for the two new faces together.", "The slab is bare and stoichiometric. A learned potential (PET-OMat) chose its cut and starting positions, from which r²SCAN+rVV10 relaxed it, with its middle held. A reconstruction may have been missed.", "The values leave out spin–orbit coupling.", "The remaining notes are on the crystal's structure and ground state.", "Without spin–orbit coupling, a narrow gap in r²SCAN+rVV10 of a compound of Sb, Te, Hg or Tl can be too wide as well as too narrow."], "values": {"surface_energy_J_per_m2": 0.41, "ionisation_energy_eV": 4.8, "electron_affinity_eV": 4.18, "ionisation_energy_hse06_eV": 4.9, "electron_affinity_hse06_eV": 4.03, "gap_at_face_eV": 0.62, "tensile_surface_stress_averaged_over_directions_N_per_m": 0.7, "outer_atoms_move_out_from_slab_middle_A": {"Te": 0.15}}, "structure": {"cell": {"a": 16.38, "b": 4.383, "c": 7.599, "beta": 115.83}, "sites": [["Y", "4i", 0.2619, 0, 0.2768], ["Sn", "2a", 0, 0, 0], ["Te", "4i", 0.1236, 0, 0.4558], ["Te", "4i", 0.3628, 0, 0.0177]], "relaxed_in": "r²SCAN+rVV10", "starting_structure": "a calculated one from the Alexandria database", "slab": {"atoms": 21, "thickness_A": 20.0, "surface_cell": {"a": 4.38, "b": 8.68, "gamma": 75.4}}}, "ground_state": {"method": "r²SCAN+rVV10", "program": "dft", "energy_above_hull_meV_per_atom": 55, "magnetic_order": "none"}, "run_times": {"this_property": ["The learned potential PET-OMat, first guess at the structure, which DFT may not use (7 atoms): 9 s on 4 vCPUs (AMD EPYC).", "The learned potential PET-OMat, screening and relaxations of candidate slabs, 3 runs (at most 128 atoms): from 21 s (1 face) to 2.3 min (15 faces) on 16 vCPUs (AMD EPYC), summing to 3.3 min.", "r²SCAN+rVV10 relaxation in a fixed cell, 6 runs (cell with vacuum): from 31 s (14 atoms, 18 k-points, 7 steps) to 2.7 min (84 atoms, 6 k-points, 4 steps) on 16 vCPUs (Intel Xeon), summing to 7.9 min.", "r²SCAN+rVV10 single point, 10 runs: from 16 s (14 atoms, 28 k-points, cell with vacuum) to 3.2 min (84 atoms, 12 k-points, cell with vacuum) on 16 vCPUs (Intel Xeon), summing to 9.3 min.", "r²SCAN+rVV10 single point, 2 runs: 30 s (14 atoms, 8 k-points, cell with vacuum) and 38 s (7 atoms, 168 k-points) on 4 vCPUs (Intel Xeon).", "r²SCAN+rVV10 single point with band energies, 3 runs (cell with vacuum): from 61 s (21 atoms, 28 k-points, bands at 35 k-points) to 4.9 min (84 atoms, 12 k-points, bands at 17 k-points) on 16 vCPUs (Intel Xeon), summing to 7.6 min.", "r²SCAN+rVV10 single point with band energies, 2 runs (7 atoms, bands at 1 k-point): 12 s (72 k-points) and 12 s (80 k-points) on 4 vCPUs (Intel Xeon).", "HSE06 single point with band energies (7 atoms, 72 k-points, bands at 4 k-points): 37 s on 16 vCPUs (AMD EPYC).", "HSE06 single point, 3 runs (cell with vacuum): from 38 s (14 atoms, 8 k-points) to 5.1 min (56 atoms, 4 k-points) on 16 vCPUs (Intel Xeon), summing to 8.0 min.", "Together these used 9.9 vCPU-hours.", "These runs were for 3 cuts of its faces together."]}}